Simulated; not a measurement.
{"fragment": "MeCp", "formula": "C6H7", "covered_by": "CO*, 9 in the cell, or 5.6 a nm²", "abbreviations": {"MeCp": "methylcyclopentadienyl, C6H7"}, "face": "Ir(111)", "about": "Part of a network of reactions for the thermal atomic layer deposition of Ir on itself. The slab was cut from the crystal at rev-vdW-DF2's lattice (a = 3.859 Å), and is 11.1 Å thick, with its lowest 67% of atoms held. In rev-vdW-DF2's tests of this slab with Cl, CO and an adatom, a finer k-mesh than the energies' moved an energy of adsorption by up to 0.02 eV (1.0%), a wider cell (where the site was the same) by 0.05 eV (2.3%), and more held layers by 0.06 eV (2.9%), where the percentages are of those energies' mean size.", "method": "Plane-wave PAW DFT in our DFT code. rev-vdW-DF2 made the structures and vibrations, from starts that learned potentials proposed, and r²SCAN+rVV10, optB88-vdW and RPBE are single points on those structures. optB88-vdW is close kin to rev-vdW-DF2, so their agreement shows little. RPBE has no dispersion, so it binds large fragments too weakly, to the slab and to each other. A star marks what is adsorbed. Energies are electronic, with no zero-point energy unless they say so. PET-MAD ran with D3 dispersion. The slab is Ir150, with its lowest 100 atoms held, in a cell of 1.61 nm² by 27.5 Å, with a dipole correction. Its k-mesh is 2×2 shifted for structures and 3×3 shifted for energies, which are extrapolated from a Gaussian smearing of 0.2 eV. Each energy had a search for lower electronic states. rev-vdW-DF2's also tested for a magnet, and the other methods have spin only where it found one. In a bond or a structure the slab's atoms are marked (s) and the layer's (l), and z is from the slab's highest atom under the layer alone. Atoms count as bonded within 1.22 times the sum of their covalent radii plus 0.1 Å, and hollows of different stacking aren't told apart. Wavenumbers are with the slab held still, so by the reduced mass the stretch of a bond to one of its atoms is too low, by up to about half where that atom is much the lighter. The layer is held still too, so the stretch of a heavy atom's bond to one of its light atoms can be several times too low. The layer's copies are spectators, and whatever the equation names is added to them. Every structure has that same count, which stay whole on the slab but are arranged anew, and its energy is taken against the layer alone, as its own search arranged it, which needn't be the lowest way. What is added can squeeze the spectators into the rest of a small cell, which can cost more than on a wide face at this coverage. Only a metal atom that is added, bare or in a complex, may bond to spectators, and not if one of its ligands is their like. Any other bond to one counts as another species, and so as another step. Whether such a layer would form, or last at a process's temperature, isn't tested here.", "the_layer_alone_in_rev-vdW-DF2": {"copies_by_their_bonds": {"C to 1 Ir": 9}}, "known_errors": ["Against 9 binding energies of H, O and small molecules on Ru, Rh and Ir, derived from measurements, the mean absolute error was 0.33 eV (29% of the mean size) in rev-vdW-DF2, 0.49 (43%) in r²SCAN+rVV10, 0.33 (29%) in optB88-vdW and 0.29 (25%) in RPBE. In rev-vdW-DF2, all of them were too strong. RPBE's error is mostly that of NH₃ and two alkanes, which it binds too weakly or not at all. In rev-vdW-DF2, 7 differences between them of over 0.2 eV (0.61 on average) were 25% off, and 100% had the right sign. So rev-vdW-DF2 missed our pass mark (0.2 eV and 25%, with differences under 50% off and 85% right in sign). Trends between faces are barely tested. No measured case had a halogen, a precursor or a large ligand, or was on Mo or a compound.", "That check is of clean faces. Among spectators only two values were checked, water's binding among O on Ru and CO's barrier to burning among O on Rh (with 0.44 of a layer, against the measured 0.5), and the mean absolute error was 0.18 eV (20% of the mean size) in rev-vdW-DF2, 0.33 (37%) in r²SCAN+rVV10, 0.18 (21%) in optB88-vdW and 0.27 (30%) in RPBE. These are too few for a pass.", "A lower arrangement may exist. A fragment that is no step's reactant has seldom had such a start.", "Of 161 random states and tops on covered faces, a search twice as long from another seed found one lower by over 0.1 eV for 29 (18%), by 1.12 eV at most, and only a higher one for 25. It found one for 1 of the 2 that had none.", "In 14 random cases with no spin in the narrower cells, VASP's r²SCAN+rVV10 gave the saddles' heights over their two ends within 0.008 eV of this program's on average (1.0% of their mean size), and 0.04 eV at worst."], "search": "The learned potential PET-MAD relaxed 73 starts, and then 32 changes to the lowest. Some were set aside, as it broke up (4 starts). Another learned potential relaxed the lowest again. DFT relaxed 4 of the proposed structures.", "reaction": "6 CH4(g) → (MeCp)* + 8.5 H2(g)", "its_energy_eV": {"covered": {"rev-vdW-DF2": 4.43, "r²SCAN+rVV10": 4.85, "optB88-vdW": 4.51, "RPBE": 7.22, "range": "2.79 eV, 53% of their mean size (0.42 eV without RPBE)", "signs": "agree"}, "clean": {"rev-vdW-DF2": 4.09, "r²SCAN+rVV10": 4.54, "optB88-vdW": 4.22, "RPBE": 6.44}}, "rise_from_the_clean_face_eV": {"rev-vdW-DF2": 0.34, "r²SCAN+rVV10": 0.31, "optB88-vdW": 0.29, "RPBE": 0.78, "range": "0.49 eV, 114% of their mean size (0.05 eV without RPBE)", "signs": "agree"}, "in_rev-vdW-DF2": {"bonded": "C to 1 Ir (×5)", "bonded_on_the_clean_face": "C to 1 Ir (×5)", "bonds_to_the_slab_Å": {"C5–Ir(s)": [2.21], "C6–Ir(s)": [2.21], "C8–Ir(s)": [2.19], "C10–Ir(s)": [2.23], "C12–Ir(s)": [2.15]}, "own_bonds_Å": {"C1–C5": 1.5, "C5–C6": 1.44, "C6–C8": 1.49, "C8–C10": 1.44, "C5–C12": 1.5, "C10–C12": 1.49}, "bader_charge_e": 0.0, "bader_charges_e": {"C1": 0.04, "C5": -0.05, "C6": -0.09, "C8": -0.08, "C10": -0.08, "C12": -0.09}, "work_function_eV": {"the_layer_alone": 6.1, "with_it": 5.59}, "wavenumbers_cm-1": "118 141 154 202 266 335 342 375 410 573 605 638 752 821 842 857 900 924 947 959 983 994 1046 1135 1202 1246 1287 1323 1354 1380 1412 1416 2911 2964 3014 3040 3078 3087 3108", "to_the_nearest_spectators_Å": ["H11–C(l) 2.52", "H13–C(l) 2.73", "H3–C(l) 2.79"], "structure_Å": "C1 0.00 0.00 2.79; H2 -0.27 0.17 3.85; H3 -0.62 -0.84 2.43; H4 1.05 -0.30 2.73; C5 -0.26 1.26 2.02; C6 0.64 2.39 2.01; H7 1.63 2.35 2.46; C8 -0.16 3.64 1.99; H9 0.21 4.56 2.44; C10 -1.55 3.26 1.95; H11 -2.36 3.88 2.34; C12 -1.67 1.78 1.89; H13 -2.42 1.32 2.54; Ir(s) 0.54 1.51 -0.02; Ir(s) -0.85 3.91 -0.08; Ir(s) -2.18 1.52 -0.18; C(l) -2.45 6.33 1.80; C(l) -5.05 1.48 1.80; C(l) 0.55 -3.30 1.84"}, "notes": ["Some of the clean face's values are from a cell of another width."], "run_times": ["a search for a fragment's layers with the learned potential PET-MAD (212 atoms): 5,103 s on 16 vCPUs (AMD EPYC).", "anneals by molecular dynamics, and relaxations with a learned potential, and not DFT (168 atoms): 141 s on one shared H100.", "relaxations with a learned potential, and not DFT, 2 runs (168 to 181 atoms): 1 to 2 s each on one shared H100.", "rev-vdW-DF2 relaxation of a slab in our DFT code, 8 runs (168 to 181 atoms): 200 to 463 s each on 16 vCPUs (AMD EPYC, Intel Xeon).", "a run of our DFT code that needed more memory, 2 runs (168 to 181 atoms): 475 to 851 s each on 16 vCPUs (Intel Xeon).", "rev-vdW-DF2 single point on a slab in our DFT code, with a search for lower electronic states, 2 runs (168 to 181 atoms): 722 to 2,440 s each on 32 vCPUs (AMD EPYC, Intel Xeon).", "a search for a fragment's poses with the learned potential PET-MAD (163 atoms): 949 s on 16 vCPUs (AMD EPYC).", "a search for a fragment's poses among spectators with the learned potential PET-MAD (181 atoms): 773 s on 16 vCPUs (AMD EPYC).", "r²SCAN+rVV10 single point on a slab in our DFT code, with a search for lower electronic states, 2 runs (168 to 181 atoms): 873 to 946 s each on 16 vCPUs (AMD EPYC, Intel Xeon).", "optB88-vdW single point on a slab in our DFT code, with a search for lower electronic states, 2 runs (168 to 181 atoms): 290 to 376 s each on 16 vCPUs (AMD EPYC, Intel Xeon).", "RPBE single point on a slab in our DFT code, with a search for lower electronic states, 2 runs (168 to 181 atoms): 168 to 590 s each on 16 vCPUs (AMD EPYC, Intel Xeon).", "rev-vdW-DF2 single point on a slab in our DFT code, with a search for lower electronic states (168 atoms): 240 s on 16 vCPUs (Intel Xeon).", "rev-vdW-DF2 force constants of an adsorbate by finite differences in our DFT code, 3 runs (181 atoms): 1,157 to 3,085 s each on 16 vCPUs (AMD EPYC, Intel Xeon)."]}